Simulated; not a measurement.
{"formula": "CsAuI3", "space_group": "I4/mmm", "property": "the band gap as a Kohn–Sham gap plus an explicit derivative discontinuity", "method": {"name": "the GLLB-SC potential, starting from the crystal as relaxed in r²SCAN+rVV10", "program": "GPAW 26.7.0", "run_in": "GLLB-SC", "in_general": "Kuisma and colleagues' potential (2010) models exact exchange, and jumps when an electron is added. It runs self-consistently on the ground state's structure, in any antiferromagnetic order, without spin–orbit coupling. Against measured gaps (Tran and Blaha's list, 2017), at measured cells, ours err by 0.35 eV without bias for 29 common s–p semiconductors. They average 0.8 eV too high for 19 wide-gap insulators, and 0.9 too low for four copper(I) compounds. GPAW gives the levels and the discontinuity, and our own scripts find the band edges. Any check in JDFTx uses pseudopotentials from an atomic solver of our own, since it can't read GPAW's files."}, "values": {"band_gap_in_GLLB-SC_in_eV": 0.85, "excess_of_the_least_direct_gap_over_the_band_gap_in_GLLB-SC_in_eV": 0.02}, "structure": {"cell": {"a": 8.216, "c": 11.992}, "sites": [["Cs", "4d", 0, 0.5, 0.25], ["Au", "2a", 0, 0, 0], ["Au", "2b", 0, 0, 0.5], ["I", "4e", 0, 0, 0.2183], ["I", "8h", 0.2689, 0.2689, 0]], "relaxed_in": "r²SCAN+rVV10", "starting_structure": "a measured one from the Crystallography Open Database"}, "notes_on_the_results": {"notes": ["Band gap in GLLB-SC, by GPAW, on the structure that r²SCAN+rVV10 gave: 0.85 eV, indirect, from a point near k = (0.43, 0, 0.05) to a point near k = (0.49, 0, 0.01). At their nearest, the two edges' k-points lie 0.05 Å⁻¹ apart. The least direct gap is 0.87 eV, at a point near k = (0.46, 0, 0.04). Here k is in the reciprocal axes of the conventional cell.", "The Kohn–Sham levels lie 0.58 eV apart, and the derivative discontinuity raises the empty ones by 0.26 eV.", "Band gap in r²SCAN+rVV10 itself, by our DFT code in the ground state: 0.54 eV, indirect, from a point near k = (0.41, 0, 0.03) to a point near k = (0.49, 0, 0.01)."]}, "run_times": {"this_calculation": ["GPAW, GLLB-SC ground state and band-edge search (10 atoms, 75 k-points): 4.7 min on 16 vCPUs (AMD EPYC)."]}}